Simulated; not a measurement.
{"formula": "Ca2Ir2Si2C", "space_group": "C2/m", "property": "optical response and colour of a metal", "method": {"name": "r²SCAN", "program": "dft", "known_error": "In our tests on 21 metals, its reflectance near 633 nm missed the measured one by 4 percentage points in the median, but by 19 to 28 in copper, TiN and AuAl₂, and in an earlier test by 38 in VN."}, "notes": ["The spectrum is that of independent particles, without local fields or spin–orbit coupling. The free electrons' damping isn't calculated, but taken as 0.1 eV. The transitions between bands are smeared by 0.1 eV, and their lifetimes, which would smooth peaks and dips, are left out.", "A reflectance is a flat surface's at normal incidence, and the colour is that of its mirror reflection in daylight. They and ε are means over polarisations. The film is free-standing and has that mean ε, and the sunlight is AM1.5G. The sphere is far smaller than the wavelength, and a value for a range is a mean over photon energy.", "The lowest plasmon is taken as the first energy at which ε₁ rises through zero with an ε₂ under 2, or under 5 if that zero is sharp. The strongest peak of energy loss can lie far higher. Over 8 eV ε₁ often grazes zero, so the plasmon can be many eV wide, and another zero could have counted. Its energy hasn't been tested against measurement."], "values": {"unscreened_plasma_energy_of_free_electrons_eV": 2.96, "least_unscreened_plasma_energy_over_polarisations_eV": 2.01, "polarisation_of_plasmon_and_onset": "in the direction in which the crystal conducts best", "lowest_plasmon_eV": 16.98, "interband_onset_eV": null, "reflectance_percent": {"450 nm": 40, "550 nm": 41, "633 nm": 44, "650 nm": 45}, "permittivity_at_633_nm": {"ε1": 2.6, "ε2": 13}, "interband_ε2": {"0.5 eV": 30, "0.75 eV": 28, "1 eV": 24, "1.25 eV": 20, "1.5 eV": 18, "2 eV": 13, "3 eV": 11, "5 eV": 7.9}, "colour_CIELAB": {"L*": 70, "a*": 2, "b*": 2, "C*": 3}, "sunlight_absorbed_by_an_opaque_piece_percent": 53, "daylight_through_a_10_nm_film_percent": 35, "width_of_hyperbolic_range_eV": 0.0, "absorption_of_a_small_sphere_in_water_um2_per_um3": {"400 to 700 nm": 16, "700 to 1350 nm": 6.4}, "mean_interband_ε2_from_800_to_2500_nm": 23}, "structure": {"cell": {"a": 10.831, "b": 4.065, "c": 7.079, "beta": 129.33}, "sites": [["Ca", "4i", 0.4313, 0, 0.1615], ["Ir", "4i", 0.2013, 0, 0.3093], ["Si", "4i", 0.1477, 0, 0.5939], ["C", "2a", 0, 0, 0]], "relaxed_in": "r²SCAN", "starting_structure": "a calculated one from the Alexandria database"}, "ground_state": {"method": "r²SCAN", "program": "dft", "energy_above_hull_meV_per_atom": 104, "magnetic_order": "none"}, "notes_on_the_results": {"notes": ["The free electrons' plasma energy is 2.96 eV (3.5 along b, 3.2 at 25° from a and 2.0 at 14° from c). The plasmon is given for light polarised in the direction in which the crystal conducts best. That polarisation's ε₁ first rises through zero at 1.35 eV, but with an ε₂ of 19 that is too damped to count as a plasmon. The lowest zero that is sharp, or has little loss, is the plasmon at 16.98 eV.", "For light polarised in the direction in which the crystal conducts best, the ε₂ of the transitions between bands is already over 1 at 0.3 eV, the lowest energy that is looked at, so no onset is given. A clear window, in which it stays under 1 just above the plasmon, is looked for only where the plasmon lies under 5 eV.", "At 633 nm, by axis, ε is −0.16 + 16i perpendicular to the bc plane, 0.16 + 12i along b and 7.9 + 12i along c. Depending on the polarisation, the reflectance runs from 35 to 51%, a contrast of 15 points by the unrounded values.", "The absorption of a small sphere of it in water has no strong, clear peak between 0.5 and 5 eV, but rises to 53 μm² per μm³ by 5 eV. The sphere's plasmon needs ε₁ near −3.5 and a small ε₂.", "From 3.74 eV to 6.59 eV, ε₁ is negative for one polarisation and positive for another, and that is the widest of several such stretches. But to count as hyperbolic it has to be larger in size than ε₂ in both, and no such range is 0.05 eV wide. Within that stretch it comes nearest at 4.84 eV, where ε is −3.1 + 8.3i at 63° from c and 2.7 + 7.3i along b."]}, "run_times": {"this_property": ["r²SCAN single point with independent-particle optics (7 atoms, 480 k-points, 240-point k-mesh for the optics, 91 bands, k·p interpolation between the k-points): 2.1 min on 4 vCPUs (Intel Xeon)."]}}